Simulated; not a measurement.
{"formula": "Ba3ZnSb2O9", "space_group": "P6_3/mmc", "property": "relaxed structure and ground state", "method": {"name": "HSEsol", "program": "dft", "in_general": "The crystal is relaxed with density functional theory in a plane-wave PAW code, using HSEsol, a hybrid of PBEsol with a quarter of exact exchange at short range, with spin. DFT starts from a learned potential's guess (PET-MAD or PET-OMat) where that lies near the starting structure, and from the starting structure too where the guess goes far. A few collinear magnetic orders are tried wherever a moment survives, and the relaxation keeps the starting symmetry unless such an order lowers it. All this is at 0 K, for perfectly ordered crystals, without zero-point energy, spin–orbit coupling, a Hubbard U or long-range dispersion forces. Here r²SCAN relaxes each crystal first and searches its magnetic orders. HSEsol then relaxes it again on a coarser k-mesh, and its energy is corrected to the usual mesh by the change that r²SCAN shows between the two. In HSE06, where we tested it, that leaves an error of about 2 meV per atom in an insulator, and up to 20 in a metal. Where both functionals give a crystal no moments and a gap of over 0.15 eV, and r²SCAN shows that the coarser mesh displaces its structure, that is corrected in the same way.", "caveats": ["HSEsol keeps HSE06's screening length, which HSE06's authors chose partly by its agreement with 13 solids' measured band gaps, and this crystal may have been among them."]}, "structure": {"cell": {"a": 5.8, "c": 14.353}, "sites": [["Ba", "2b", 0, 0, 0.25], ["Ba", "4f", "1/3", "2/3", 0.0875], ["Zn", "2a", 0, 0, 0], ["Sb", "4f", "1/3", "2/3", 0.6518], ["O", "6h", 0.5185, 0.037, 0.25], ["O", "12k", 0.1693, 0.3386, 0.5842]], "relaxed_in": "HSEsol", "starting_structure": "a measured one from the Crystallography Open Database", "before_relaxation": {"space_group": "P6_3/mmc", "cell": {"a": 5.854, "c": 14.45}, "sites": [["Ba", "2b", 0, 0, 0.25], ["Ba", "4f", "1/3", "2/3", 0.0898], ["Zn", "2a", 0, 0, 0], ["Sb", "4f", "1/3", "2/3", 0.6518], ["O", "6h", 0.5191, 0.0382, 0.25], ["O", "12k", 0.1693, 0.3386, 0.5843]]}}, "values": {"volume_Å3_per_atom": 13.94, "density_g_per_cm3": 6.87, "formation_energy_eV_per_atom": -2.237, "band_gap_eV": 4.41, "least_direct_gap_eV": 4.41, "magnetic_order": "none"}, "measured": ["Measured at an unlisted temperature: a = 5.854 Å and c = 14.450 Å (Lufaso et al., Chemistry of Materials, 2005; COD 4000605). The relaxed volume is 2.5% smaller. In the measured cell, the relaxed fractional coordinates put every atom within 0.04 Å of its measured place."], "notes_on_the_results": {"notes": ["Relaxed Ba₃ZnSb₂O₉: space group P6_3/mmc, 30 atoms in the primitive cell, 13.94 Å³ per atom, 6.87 g/cm³", "Neighbours: Ba1 has 12 O (6 at 2.91 and 6 at 2.92 Å) [BaO₁₂ anticuboctahedron]. Ba2 has 12 O (6 at 2.90, 3 at 2.97 and 3 at 2.98 Å) [BaO₁₂ cuboctahedron]. Zn has 6 O at 2.09 Å [ZnO₆ octahedron]. Sb has 6 O (3 at 1.91 and 3 at 2.05 Å) [SbO₆ octahedron, angles 78 to 97°]. O1 has 2 Sb at 2.05 Å (87° apart) and 4 Ba (2 at 2.91 and 2 at 2.98 Å). O2 has 1 Sb at 1.91 Å, 1 Zn at 2.09 Å (Sb–O–Zn 175°) and 4 Ba (2 at 2.90, 1 at 2.92 and 1 at 2.97 Å). The shortest Sb–Sb distance is 2.82 Å, Ba–Sb 3.44 Å, Ba–Zn 3.58 Å and Zn–Sb 4.00 Å.", "Formation energy: −2.237 eV per atom, from bcc Ba (space group Im-3m), hcp Zn (space group P6_3/mmc), rhombohedral Sb (space group R-3m) and O₂ molecules.", "Magnetism: no moments.", "r²SCAN had relaxed the crystal to 14.39 Å³ per atom.", "Band gap (HSEsol): 4.41 eV, direct, at Γ. On this structure r²SCAN's gap is 3.45 eV, and direct."]}, "run_times": {"this_calculation": ["r²SCAN single point, 2 runs (30 atoms): 10 s (18 k-points) and 31 s (32 k-points, spin-polarised) on 4 vCPUs (Intel Xeon).", "r²SCAN single point, 2 runs (30 atoms, 147 k-points): 8 to 11 s each on 16 vCPUs.", "r²SCAN relaxation (30 atoms, 32 k-points, 6 steps): 8 s on 16 vCPUs (AMD EPYC).", "HSEsol relaxation (30 atoms, 18 k-points, 6 steps): 4.0 min on 16 vCPUs (AMD EPYC).", "r²SCAN single point with band energies (30 atoms, 32 k-points, bands at 40 k-points): 35 s on 16 vCPUs (Intel Xeon).", "r²SCAN single point with band energies (30 atoms, 32 k-points, bands at 13 k-points): 21 s on 4 vCPUs (Intel Xeon).", "HSEsol single point with band energies (30 atoms, 32 k-points, bands at 1 k-point): 99 s on 16 vCPUs (AMD EPYC).", "Together these used 1.9 vCPU-hours."]}}